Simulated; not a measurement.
{"formula": "CsHoMgCl6", "space_group": "P312", "property": "effective masses", "method": {"name": "r²SCAN+rVV10 without spin–orbit coupling or phonons, as the bare bands' conductivity masses, averaged over each edge's carriers at 300 K", "program": "Our DFT code and BoltzTraP2 26.3.1"}, "notes": ["A carrier's mass is the harmonic mean over directions.", "The distance to the next band is the least at one k-point, among the states within 0.1 eV of the edge.", "Real 4f levels, which are left out, can lie within the gap, and then take the place of a band edge.", "Values are capped at 50 mₑ. A heavier mass is only rough, and the interpolation's noise can make it far too light.", "The remaining notes are on the crystal's structure and ground state.", "Ho is calculated as trivalent, with its 4f electrons held in the core, so their moment and levels are left out. Its PAW file is pslibrary's, regenerated with an added f projector that was set by agreement with VASP.", "The gap in r²SCAN+rVV10 is usually too narrow, but the 4f levels that are left out, above all Pr's and Tb's, can really lie inside a wide gap, and make the real one narrower still."], "caution": "Some of these results are doubtful; see the notes after them.", "values": {"electron_mass_mₑ": 2.9, "electron_masses_by_direction_mₑ": {"in the ab plane": 2.1, "along c": 10}, "electron_density_of_states_mass_mₑ": 4.1, "effective_density_of_conduction_states_at_300_K_per_cm3": 2.1e+20, "conduction_bottom_at": "Γ", "distance_to_the_next_conduction_band_eV": 0.15, "hole_mass_mₑ": 5.1, "hole_masses_by_direction_mₑ": {"in the ab plane": 3.5, "along c": "over 50"}, "hole_density_of_states_mass_mₑ": 12, "effective_density_of_valence_states_at_300_K_per_cm3": 1e+21, "valence_top_at": "L", "distance_to_the_next_valence_band_eV": 0.0}, "structure": {"cell": {"a": 6.662, "c": 7.664}, "sites": [["Cs", "1a", 0, 0, 0], ["Ho", "1d", "1/3", "2/3", 0.5], ["Mg", "1f", "2/3", "1/3", 0.5], ["Cl", "6l", 0.3792, 0.0126, 0.3083]], "relaxed_in": "r²SCAN+rVV10", "starting_structure": "a calculated one from the Alexandria database"}, "ground_state": {"method": "r²SCAN+rVV10", "program": "our DFT code", "energy_above_hull_meV_per_atom": 39, "magnetic_order_without_4f_moments": "none"}, "notes_on_the_results": {"notes": ["Holes, whose edge lies at L: 3.45 mₑ in the ab plane and 99 along c, with a harmonic mean of 5.08. Their density-of-states mass, with all bands and valleys, is 11.7 mₑ. At the edge's own wavevector, the next band lies 0.16 eV lower. Among the states within 0.1 eV of the edge, that vertical distance falls to zero."], "on_the_method": {"known_error": "We have no test on bands as narrow as its holes', whose masses depend strongly on the functional, and whose real carriers often hop as small polarons."}}, "run_times": {"this_property": ["Our DFT code, r²SCAN+rVV10 single point with band energies (9 atoms, 48 k-points, bands at 33 k-points): 21 s on 4 vCPUs (Intel Xeon).", "Our DFT code, r²SCAN+rVV10 single point with band energies, 4 runs (9 atoms, 48 k-points): from 12 s (bands at 183 k-points) to 32 s (bands at 320 k-points) on 16 vCPUs (Intel Xeon), summing to 77 s.", "BoltzTraP2, band interpolation and Boltzmann transport (9 atoms, 12 bands, 273 irreducible k-points): 8 s on 4 vCPUs (Intel Xeon).", "Together these used 22 vCPU-minutes."]}}